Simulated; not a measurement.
{"formula": "CdRhF6", "space_group": "R-3", "property": "lattice thermal conductivity", "of": {"temperature_K": 300}, "method": {"name": "the phonons' Boltzmann equation with three-phonon, four-phonon and isotope scattering but none by spins, and wave-like tunnelling between branches, on forces from r²SCAN", "program": "The DFT code, phono3py 4.13 and FourPhonon 1.3, with our own scripts for the force constants", "known_error": "Our test against measurement left out runs that failed such a check."}, "notes": ["The crystal is taken as perfectly ordered, and any mixing of its elements on one kind of site, as in a solid solution, would usually lower the conductivity, and greatly if their masses differ widely.", "The forces are those of the ferromagnetic state that was calculated, at 0 K. Heat that the spins carry is left out, and so is their scattering of phonons. That scattering would lower the lattice's part, above all where the spins are disordered. In our test at 300 K, MnF₂, MnO and MnTe, and NiO and Fe₂O₃ with a U, came out at 0.7 to 1.4 times their measured conductivities, but Cr₂O₃ at 3.4 times.", "Wavevectors q are in the reciprocal axes of the conventional cell.", "The remaining notes are on the crystal's structure and ground state.", "r²SCAN can choose the wrong magnetic order, or give one to a crystal that really has none."], "caution": "Some of these results are doubtful; see the notes after them.", "values": {"conductivity_W_per_m_K": null}, "structure": {"cell": {"a": 5.123, "c": 14.452}, "sites": [["Cd", "3a", 0, 0, 0], ["Rh", "3b", 0, 0, 0.5], ["F", "18f", 0.0091, 0.3073, 0.4222]], "relaxed_in": "r²SCAN", "starting_structure": "a calculated one from the Materials Project"}, "ground_state": {"method": "r²SCAN", "program": "dft", "energy_above_hull_meV_per_atom": 0, "magnetic_order": "ferromagnetic", "kind_of_order_is_decided_in_this_method": false}, "notes_on_the_results": {"notes": ["The conductivity isn't settled, since the fitted force constants miss the cubic forces by 27.7%, where the limit is 25%. That is a failure of the fit, which in a magnet or a metal can come of the electrons changing their state as the atoms move.", "The solution itself came to 2.02 W/(m K), as a mean over directions. That and the figures below may be far off, and count as no values. The force constants were fitted to the forces in 170 randomly displaced supercells, with Born charges found by perturbation theory with PBEsol+U, on the crystal as relaxed in that, with a U of 3.5 eV on Rh.", "By direction, the solution came to 1.75 W/(m K) in the plane of a and b, and 2.58 along c.", "The heat capacity is 2.56 MJ/(m³ K). In displacements as large as classical thermal motion's, the cubic forces are 20% of the harmonic ones. The strongest bonds set that figure, which says little of a loosely held atom. Over all the modes, most of which carry little heat, the phonons' widths are on average 6.9% of their frequencies. Four-phonon collisions make 22% of the scattering of those that carry the heat.", "Half of the heat is carried by phonons below 30 cm⁻¹, and nine tenths below 123, in a spectrum that reaches 654 and whose widest gap runs from 486 to 543. Half is carried by free paths of over 19 nm, in modes that hold 0.65% of the heat capacity. Half is carried by phonons that are faster than 2.7 km/s, and half by those that live longer than 9.0 ps. These medians follow whichever modes still carry the heat, so more scattering can raise them.", "By frequency, in steps of 50 cm⁻¹ from zero, the shares of the heat are 77, 9, 6, 1, 1 and 1%, with 5% above 300. By branch, counted from the lowest at each wavevector, the first 6 carry 31, 36, 17, 2, 2 and 3%, and the other 18 together 9%.", "These are the 8 modes with the largest shares of the heat on this mesh of 1,089 wavevectors, each with its number of equivalent wavevectors, its frequency, speed and lifetime, and their joint share: branch 2 at q = (1/11, 0, 0), ×6, 16 cm⁻¹, 3.9 km/s, 26 ps, 8.0%; branch 3 at q = (1/11, 0, 0), ×6, 23 cm⁻¹, 4.0 km/s, 18 ps, 5.8%; branch 1 at q = (1/11, 0, 0), ×6, 10 cm⁻¹, 3.2 km/s, 21 ps, 4.4%; branch 2 at q = (0, 1/11, 1/3), ×6, 19 cm⁻¹, 2.9 km/s, 24 ps, 4.0%; branch 3 at q = (0, 0, 1/3), ×2, 27 cm⁻¹, 3.4 km/s, 24 ps, 2.5%; branch 2 at q = (1/11, 0, 1/3), ×6, 28 cm⁻¹, 3.3 km/s, 10.0 ps, 2.2%; branch 2 at q = (1/11, 1/11, 0), ×6, 31 cm⁻¹, 3.7 km/s, 9.1 ps, 2.1%; branch 1 at q = (1/11, 1/11, 1/3), ×6, 24 cm⁻¹, 2.7 km/s, 16 ps, 1.8%. The modes nearest Γ also stand for the longer waves that the mesh misses, so their shares, and those of the lowest frequencies, depend on the mesh. The four-phonon rates are sampled at random, so the lifetime and share of a mode that is scattered mostly that way can be far off.", "It would be 25% higher without four-phonon scattering, the same with one isotope of each element, and the same by relaxation times. Tunnelling between modes gives 17% of it, or 0.35 W/(m K), which is left out of the shares of the heat above. Our own correction for the longest sound waves, which phono3py's mesh samples poorly, gives 12% of the conductivity. In grains of 100 nm, whose walls scatter every phonon, it is 1.64 W/(m K), or 81% as much. That includes 0.35 W/(m K) of tunnelling, which was calculated again with the walls' scattering added to the modes' widths. Of the heat in those grains, tunnelling aside, half is carried below 36 cm⁻¹ and nine tenths below 172, and the lowest three branches carry 79%. With tunnelling, the conductivity within such a grain is 1.44 W/(m K) along a, 1.44 along b and 2.04 along c. Tunnelling isn't calculated again for the mean values without four-phonon scattering and with one isotope of each element, but is held at 0.35 W/(m K).", "By the fitted force constants, the lowest optical mode at Γ is 118 cm⁻¹, with 100% of its kinetic energy on F; and the lowest mode of the waves that double the cell, at q = (0, 1/2, 1), is 40 cm⁻¹, moving the atoms mostly perpendicular to c, with 39% of its kinetic energy on Cd, 30% on F and 30% on Rh. Under 40 cm⁻¹ the fit can be off by tens of cm⁻¹, and can hide a weak instability. A mode can be low because its atoms are heavy, so these shares needn't show which atom is held most loosely.", "At 300 K its phonons are strongly damped. Heat then also shifts their frequencies, which is left out, and can change the value by a third or more.", "A separate calculation of its harmonic spectrum, by frozen waves, found no imaginary mode at its own wavevectors.", "The remaining notes are on the crystal's structure and ground state.", "The magnetic order is undecided, since the lowest states are too close to rank with confidence.", "The gap depends on the order: in r²SCAN and on the same k-points, another state, with opposed spins and no net moment, has a gap that is 0.07 eV wider.", "Without a U, the gap in r²SCAN of a compound with moments on an open d shell can be several times too narrow.", "The ground state leaves out spin–orbit coupling, which is strong on Rh, and can change or remove the moments, and with them the order and any gap."]}, "run_times": {"this_property": ["Drawing of randomly displaced supercells: 2 s on 4 vCPUs (AMD EPYC).", "r²SCAN single point, 174 runs (spin-polarised): from 29 s (24 atoms, 50 k-points) to 5.2 min (40 atoms, 84 k-points) on 16 vCPUs, summing to 4.0 h.", "PBEsol+U single point, 5 runs (8 atoms, spin-polarised): from 7 s (98 k-points) to 20 s (7×7×7 k-mesh) on 4 vCPUs (AMD EPYC), summing to 51 s.", "PBEsol+U search for the lowest filling of the orbitals, 2 runs (8 atoms, 25 k-points, spin-polarised, light settings): 3 to 15 s each on 4 vCPUs (AMD EPYC).", "PBEsol+U relaxation (8 atoms, 98 k-points, spin-polarised, 5 steps): 12 s on 4 vCPUs (AMD EPYC).", "PBEsol+U single point with band energies, 3 runs (8 atoms, 7×7×7 k-mesh, spin-polarised): from 13 s (bands at 15 k-points) to 21 s (bands at 91 k-points) on 4 vCPUs (AMD EPYC), summing to 51 s.", "PBEsol+U DFPT permittivity and Born charges with their ground state (8 atoms, 6×6×6 k-mesh, further k-points of its own for the field's response, spin-polarised): 32 s on 16 vCPUs (AMD EPYC).", "phono3py and FourPhonon, phonon Boltzmann transport with three-phonon scattering and randomly sampled four-phonon processes, after a fit of force constants to given forces (8 atoms, 1,089 three-phonon q-points): 3.2 min on 16 vCPUs (AMD EPYC).", "Together these used 65 vCPU-hours."]}}